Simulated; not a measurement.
{"formula": "CoRhGa2", "space_group": "Fm-3m", "property": "magnetic ground state among collinear orders", "method": {"name": "r²SCAN", "program": "dft", "known_error": "On metals of V to Ni other than oxides and halides in our tests, it told rightly whether a magnet has a net moment or is an antiferromagnet in 82 of 96, made strong magnets' net moments 14% too large on average, and gave moments to 13 of 22 that have no magnetic order. Its competing phases and elements may have used any of our builds. Put on one zero, their energies agreed within 0.13 meV per atom in nine of ten, but about one magnetic run in fifty ended in another state."}, "notes": ["The moments are spins alone, and a site's is that within a sphere whose radius is about 0.4 of its atom's shortest bond.", "r²SCAN puts the magnetic metals Cr, Fe and Co too low in energy beside many of their compounds, so one that has been made can seem unstable, most of all where that element is among its competing phases.", "Plain r²SCAN's moments in the antiferromagnetic metals that we tested were about right where the measured ones are large, but 1 to 2 μB too high where those are about 2 μB or less. Plain r²SCAN also gives moments, small or large, to many metals that have no magnetic order."], "caution": "Some of these results are doubtful; see the notes after them.", "values": {"magnetic_order": "antiferromagnetic", "kind_of_order_is_decided_in_this_method": true, "net_moment_μB_per_formula_unit": 0.0, "site_moments_μB": {"Co": [1.2, -1.2]}, "list_of_orders": [{"order": "the ground state's order (spins opposed in 2/3 of the Co–Co pairs at 4.17 Å and none at 5.89 Å)", "energy_meV_per_magnetic_atom": -100}, {"order": "spins opposed in 2/3 of the Co–Co pairs at 4.17 Å and 1/3 at 5.89 Å", "energy_meV_per_magnetic_atom": -79}, {"order": "parallel spins", "energy_meV_per_magnetic_atom": 0}, {"order": "spins opposed in half of the Co–Co pairs at 4.17 Å and all at 5.89 Å", "energy_meV_per_magnetic_atom": 63}]}, "structure": {"cell": {"a": 5.894}, "sites": [["Co", "4a", 0, 0, 0], ["Rh", "4b", 0.5, 0.5, 0.5], ["Ga", "8c", 0.25, 0.25, 0.25]], "relaxed_in": "r²SCAN", "starting_structure": "a calculated one from the Alexandria database"}, "ground_state": {"method": "r²SCAN", "program": "dft", "energy_above_hull_meV_per_atom": 12}, "notes_on_the_results": {"notes": ["By their coarse meshes of k-points, the list's energies can be several meV off.", "Another structure of this formula, one from Alexandria in space group P4/mmm, lies 5 meV per atom below the crystal.", "Spins are opposed in 2/3 of the Co–Co pairs at 4.17 Å and in none at 5.89 Å. The spins form alternating (100) layers, 2.9 Å apart.", "This is the lowest state found from five collinear starts. The list's distances and energies, per Co, are from rougher runs with fewer k-points, on the structure relaxed from parallel spins. With the full k-points, and relaxed only where that promised a gain, this state lies 104 meV per Co below parallel spins. Relaxing this order promised next to no gain, so its structure is the one to which the parallel start relaxed. The list leaves out the state without moments, which lies at +80."]}}